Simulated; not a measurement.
{"formula": "NbFe2Pt3", "space_group": "P4/mmm", "property": "Bader charges", "method": {"name": "r²SCAN, with Bader's analysis of the density", "program": "our DFT code", "known_error": "In our tests on over 100 crystals, our DFT code's and VASP's mean charges of an element differed by 0.01 e in the median, and by about 0.3 e at most, in perchlorates, where our DFT code's match a calculation with all the electrons."}, "notes": ["Sites are numbered by element in the order of the structure's list, and are given only where an element's atoms differ by 0.05 e or more.", "A Bader charge is not an oxidation state: in a salt it's usually smaller, and in an alloy it also counts how the atoms share the space.", "Our own script averages the atoms' charges, and gives any maximum of the density on a bond between two like atoms of a non-metal or metalloid to those atoms.", "Electrons between the atoms, as in an electride, count as an atom's unless the density has a maximum there.", "The values leave out spin–orbit coupling.", "The remaining notes are on the crystal's structure and ground state.", "r²SCAN puts the magnetic metals Cr, Fe and Co too low in energy beside many of their compounds, so one that has been made can seem unstable, most of all where that element is among its competing phases.", "r²SCAN can give a metal moments that are too large, or that the real one lacks, and can choose the wrong order."], "structure": {"cell": {"a": 2.774, "c": 11.44}, "sites": [["Nb", "1a", 0, 0, 0], ["Fe", "2g", 0, 0, 0.3406], ["Pt", "1d", 0.5, 0.5, 0.5], ["Pt", "2h", 0.5, 0.5, 0.1778]], "relaxed_in": "r²SCAN", "starting_structure": "a calculated one from the Alexandria database"}, "values": {"mean_charges_e": {"Nb": 1.16, "Fe": 0.77, "Pt": -0.9}, "charges_of_unlike_sites_e": {"Pt1": -0.79, "Pt2": -0.95}, "mean_basin_volumes_Å3": {"Nb": 12.8, "Fe": 10.3, "Pt": 18.2}}, "ground_state": {"method": "r²SCAN", "program": "our DFT code", "energy_above_hull_meV_per_atom": 50, "magnetic_order": "antiferromagnetic"}, "run_times": {"this_property": ["Our DFT code, r²SCAN single point with Bader charges (6 atoms, 972 k-points, spin-polarised): 3.0 min on 4 vCPUs (Intel Xeon)."]}}